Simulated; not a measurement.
{"molecule": "Ru(C6H6)(chd)", "what": "The cross section and rate for the ionisation of (benzene)(1,3-cyclohexadiene)ruthenium by electrons, with its polarisability, in the gas", "formula": "C12H14Ru", "ligands": {"C6H6": "benzene", "chd": "1,3-cyclohexadiene"}, "about": "Each species is calculated as one molecule in vacuum, in its lowest form found. Molecules are chosen to fill series, and some have never been made.", "series": ["The ions of Ru(chd)L (L neutral), in the gas", "The ions of Ru(C6H6)L (L neutral), in the gas"], "method": {"structure": "The lowest form found of the neutral, a singlet, from starts that the learned potential OrbMol-v2 proposed. It was relaxed in ωB97X-D3(BJ), in PySCF.", "cross_section": "The binary-encounter-Bethe (BEB) model of Kim and Rudd (Phys. Rev. A 50, 3954), a formula with no fitted constant, on the binding and kinetic energies of Hartree–Fock orbitals from PySCF 2.15.1. Those are in def2-TZVP. The level with the largest share (80%) of the orbital that ωB97X-D3(BJ)'s ion lacks is moved to ωB97M-V's vertical ionisation energy, as is any that lies above that, and the others keep Hartree–Fock's energies, which are often too deep. The rates depend strongly on those levels, so they're rougher than the peak. It's the total over all the ions that a collision gives, but leaves out excitation followed by autoionisation. Orbitals of like energies are listed together. Atoms beyond Ne have that basis uncontracted, and SBKJC core potentials, after Huo and Kim (Chem. Phys. Lett. 319, 576). Ionisation from those cores is left out.", "on_G₀W₀'s_levels": "The same sum, on ωB97X-D3(BJ)'s orbitals in that basis, with their binding energies from PySCF's G₀W₀ (density-fitted, by analytic continuation), and with no level moved. Each estimates a band of the photoelectron spectrum, without spin–orbit coupling, though beyond about 20 eV a real band often breaks up into satellites. Levels that DFT puts deeper than 40 eV only keep DFT's energies, and are marked so. A level's make-up is Löwdin's, in the free atoms' orbitals.", "dipole_and_polarisability": "ωB97M-V without its VV10 term, in PySCF, with all electrons in x2c-TZVPPall and diffuse functions. The polarisability is the electronic part alone, from the dipole in small static fields."}, "checks_against_measurements": ["On 1 measured peak cross section of a transition metal's compound, BEB on Hartree–Fock's levels is off by 0.30 Å² (2.0%), but that is too few to judge. BEB on G₀W₀'s levels is off by 9.7%.", "The rates, and the cross sections away from the peak, aren't checked.", "On 23 measured first photoelectron bands of transition metals' compounds (mostly closed shells), G₀W₀ is off by a mean of 0.25 eV (2.6%) and at most 0.7 eV, which passes the limit of 5% that was set beforehand. Their deeper levels aren't checked.", "On 16 measured polarisabilities (of hydrides, halides, three metallocenes and OsO4), ωB97M-V is off by a mean of 0.31 Å³ (3.6%), which passes the limit of 6% that was set beforehand, as do its trends. It had no case like this one, so this counts as unchecked."], "vertical_ionisation_energy_eV": {"ωB97M-V": 6.77, "PBE0-D3(BJ)": 6.75, "r²SCAN-D4": 6.78, "B2GP-PLYP-D3(BJ)": 7.13}, "Hartree–Fock_orbitals_[binding_eV,kinetic_eV,electrons]": [[7.2, 41.4, 2, "moved to the ionisation energy"], [8.4, 39.0, 2], [9.0, 56.3, 2], [9.2, 53.3, 2], [9.6, 58.7, 2], [11.0, 38.3, 2], [11.3, 33.9, 4], [12.2, 35.2, 4], [12.8, 29.0, 2], [14.2, 36.1, 6], [14.3, 31.7, 2], [14.5, 27.4, 2], [15.2, 30.9, 2], [16.1, 24.1, 2], [17.0, 31.4, 4], [17.3, 39.0, 2], [17.5, 34.0, 2], [18.1, 26.3, 2], [18.1, 34.2, 2], [20.1, 26.2, 2], [21.6, 36.6, 4], [23.1, 38.7, 4], [26.1, 39.4, 2], [26.8, 38.2, 2], [28.5, 41.8, 4], [29.9, 37.8, 2], [32.1, 39.1, 2], [59.0, 59.5, 6], [86.3, 37.1, 2], [305.7, 435.9, 24]], "BEB_cross_section_Å²": {"8 eV": 0.344, "10 eV": 1.41, "12 eV": 3.13, "15 eV": 6.66, "20 eV": 13.3, "30 eV": 23.2, "50 eV": 31.5, "70 eV": 33.2, "100 eV": 32.3, "200 eV": 25.6, "500 eV": 15.1, "1000 eV": 9.15}, "its_peak": {"eV": 74, "Å²": 33.2}, "BEB_rate_coefficient_for_Maxwellian_electrons_m³_per_s": {"kT = 2 eV": {"value": 1.9e-15, "with_the_methods'_highest_and_lowest_ionisation_energies": [1.7e-15, 1.9e-15]}, "kT = 3 eV": {"value": 1.1e-14, "with_the_methods'_highest_and_lowest_ionisation_energies": [9.9e-15, 1.1e-14]}, "kT = 5 eV": {"value": 5.4e-14, "with_the_methods'_highest_and_lowest_ionisation_energies": [5.2e-14, 5.4e-14]}, "kT = 10 eV": {"value": 2.5e-13, "with_the_methods'_highest_and_lowest_ionisation_energies": [2.4e-13, 2.5e-13]}}, "on_G₀W₀'s_levels": {"G₀W₀_levels_[binding_eV,kinetic_eV,electrons,make-up]": [[6.8, 46.0, 2, "54% C 2p, 36% Ru 4d"], [7.1, 61.2, 2, "80% Ru 4d"], [7.7, 48.1, 2, "50% C 2p, 44% Ru 4d"], [7.8, 53.2, 2, "65% Ru 4d, 32% C 2p"], [8.3, 45.5, 2, "47% C 2p, 41% Ru 4d"], [10.3, 36.2, 2, "78% C 2p"], [10.6, 34.7, 4, "82% C 2p"], [11.3, 35.9, 4, "74% C 2p"], [12.0, 31.5, 2, "61% C 2p, 28% H 1s"], [12.7, 37.5, 4, "68% C 2p, 29% H 1s"], [13.1, 34.1, 4, "76% C 2p"], [13.2, 28.9, 2, "85% C 2p"], [13.7, 30.9, 2, "82% C 2p"], [14.9, 24.5, 2, "72% C 2p, 22% H 1s"], [15.1, 39.3, 2, "95% C 2p"], [15.2, 32.1, 4, "67% C 2p, 24% H 1s"], [15.8, 35.2, 2, "37% H 1s, 35% C 2p"], [16.2, 35.4, 2, "41% H 1s, 35% C 2p"], [16.4, 26.2, 2, "62% C 2p, 26% H 1s"], [17.9, 26.2, 2, "57% C 2p, 26% H 1s"], [18.8, 37.6, 2, "44% C 2p, 33% C 2s"], [19.3, 37.6, 2, "40% C 2p, 35% C 2s"], [20.0, 39.4, 4, "49% C 2p, 32% C 2s"], [22.4, 40.4, 2, "59% C 2s, 23% C 2p"], [23.1, 39.1, 2, "57% C 2s, 23% C 2p"], [24.0, 42.7, 4, "58% C 2s, 26% C 2p"], [25.4, 38.6, 2, "67% C 2s"], [26.8, 39.5, 2, "66% C 2s"], [52.2, 59.8, 6, "97% Ru 4p", "DFT's"], [75.6, 37.4, 2, "93% Ru 4s", "DFT's"], [279.8, 435.5, 24, "99% C 1s", "DFT's"]], "BEB_cross_section_Å²": {"8 eV": 0.535, "10 eV": 2.42, "12 eV": 4.81, "15 eV": 9.5, "20 eV": 17.7, "30 eV": 29.1, "50 eV": 37.8, "70 eV": 39.3, "100 eV": 37.8, "200 eV": 29.6, "500 eV": 17.2, "1000 eV": 10.4}, "its_peak": {"eV": 70, "Å²": 39.3}, "BEB_rate_coefficient_for_Maxwellian_electrons_m³_per_s": {"kT = 2 eV": 2.9e-15, "kT = 3 eV": 1.5e-14, "kT = 5 eV": 7.4e-14, "kT = 10 eV": 3.2e-13}, "agreement": "Its first level, at 6.82 eV, is 1% above ωB97M-V's vertical ionisation energy without its spin–orbit shift. Its peak is 18% above that on Hartree–Fock's levels, and its rate at kT = 3 eV is 46% above theirs."}, "in_ωB97M-V": {"dipole_moment_D": 2.11, "mean_polarisability_Å³": 23.9}, "atoms_in_ωB97X-D3(BJ)_Å": "Ru 0.000 0.000 0.000; C 0.579 -1.921 -0.884; C 1.122 -1.833 0.430; C 0.239 -1.565 1.516; C -1.151 -1.386 1.301; C -1.670 -1.427 -0.025; C -0.809 -1.743 -1.114; H 1.248 -2.072 -1.733; H 2.192 -1.952 0.599; H 0.646 -1.440 2.521; H -1.804 -1.136 2.139; H -2.731 -1.237 -0.203; H -1.199 -1.767 -2.133; C 2.179 1.986 -0.785; C 1.979 2.208 0.722; C 0.609 1.693 1.145; C -0.555 2.009 0.359; C -0.369 1.803 -1.041; C 0.944 1.322 -1.381; H 3.052 1.339 -0.969; H 2.386 2.940 -1.305; H 2.081 3.277 0.986; H 2.751 1.673 1.298; H 0.450 1.656 2.230; H -1.530 2.267 0.781; H -1.194 1.896 -1.753; H 1.067 0.975 -2.414", "run_times": ["ωB97X-D3(BJ) relaxations of a neutral species, with its vibrations, and its single points in four functionals and with spin–orbit coupling, and its ions at that structure, its Hartree–Fock orbitals and its dipole in small fields, in PySCF (27 atoms): 1,937 s on 16 vCPUs (Intel Xeon).", "ωB97X-D3(BJ) single points of a neutral and its cation, with the neutral's Hartree–Fock orbitals and G0W0 levels, in PySCF (27 atoms): 364 s on 16 vCPUs (AMD EPYC)."]}